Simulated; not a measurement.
{"formula": "Li2CdSnS4", "space_group": "Pmn2_1", "property": "spin–orbit splittings at the band edges", "method": {"name": "r²SCAN with spin–orbit coupling", "program": "dft", "known_error": "In our tests on 11 semiconductors with no atom heavier than tellurium, r²SCAN's split-off energies were typically 5% under the measured ones (in Carrier and Wei, arXiv:cond-mat/0403409), while its gaps are usually too narrow, and its spin splittings have had only one test against measurement (Sakano et al., arXiv:1205.3005)."}, "notes": ["The bands, and so the gap, were made self-consistent with spin–orbit coupling, with no atom moved.", "The remaining notes are on the crystal's structure and ground state.", "The gap in r²SCAN is typically 20 to 30% too narrow, by our tests."], "caution": "Some of these results are doubtful; see the notes after them.", "values": {"r²SCAN_gap_without_the_coupling_eV": 2.47, "r²SCAN_gap_with_the_coupling_eV": 2.45, "valence_top_at": "Γ", "conduction_bottom_at": "Γ", "valence_spin_splitting_meV": 0, "valence_spin_splitting_coefficient_α_eV_Å": 0.07, "conduction_spin_splitting_meV": 0, "conduction_spin_splitting_coefficient_α_eV_Å": "under 0.05"}, "measured": ["Measured: band gap 3.26 eV (orthorhombic).", "Measured: band gap 3.26 eV (powder, diffuse reflectance).", "Measured: optical gap 3.26 eV (diffuse-reflectance spectroscopy)."], "structure": {"cell": {"a": 8, "b": 6.988, "c": 6.536}, "sites": [["Li", "4b", 0.2482, 0.1684, 0], ["Cd", "2a", 0, 0.3419, 0.5], ["Sn", "2a", 0, 0.6698, 0.9977], ["S", "2a", 0, 0.3424, 0.1089], ["S", "2a", 0, 0.6847, 0.63], ["S", "4b", 0.2408, 0.8375, 0.1257]], "relaxed_in": "r²SCAN", "starting_structure": "a measured one from the Crystallography Open Database"}, "ground_state": {"method": "r²SCAN", "program": "dft", "energy_above_hull_meV_per_atom": 0, "magnetic_order": "none"}, "notes_on_the_results": {"notes": ["Without the coupling, the valence edge at Γ has three levels within 59 meV. With it, the second pair of levels there lies 37 meV lower than the first, and the third 100 meV lower. The closest fit to one threefold level has a split-off energy of 70 meV. That doesn't count as a value, since without the coupling another level lies only 217 meV beyond them, and may be among those pairs.", "Without the coupling, the conduction edge isn't a threefold level that lies clear of the other bands, so it gets no split-off energy.", "Spins at the valence edge: the band's two branches lie within 1 meV of each other. Near Γ they part by 2αk, with a linear coefficient α of 0.07 eV Å along [1 0 0] and next to nothing across it. The spins keep mostly to one axis, along [0 1 0]. Their component along it makes up 100% of their squared length, with each direction of k weighted by its splitting squared. Rashba's pattern makes up 50% of the spins' squared length, with the same weights.", "Spins at the conduction edge: the band's two branches lie within 1 meV of each other. Near Γ they have no splitting that is linear in k, or one with a coefficient under 0.05 eV Å."]}, "run_times": {"this_property": ["r²SCAN+SOC single point with band energies (16 atoms, 36 k-points, with a search for the band edges over many further k-points): 83 s on 16 vCPUs (AMD EPYC)."]}}